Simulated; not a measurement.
{"formula": "TiPd12Cu3", "space_group": "P4/mmm", "property": "relaxed structure and formation energy", "method": {"name": "r²SCAN", "program": "dft", "known_error": "On alloys and other crystals with few anions or none in our tests, it missed measured formation enthalpies by 0.05 eV per atom and volumes by 1.5% on average. Its competing phases and elements may have used any of our builds. Put on one zero, their energies agreed within 0.13 meV per atom in nine of ten, but about one magnetic run in fifty ended in another state."}, "notes": ["A learned potential took the relaxation's first steps, and DFT finished it. No distortion of lower symmetry was looked for, except any that an order of spins or orbitals brings, so the crystal may be unstable against one.", "The hull is built from a list of measured and predicted phases of these elements, in the same method. Most of those were relaxed by a learned potential and then loosely by DFT, which in a few left the potential's cell as it was.", "In our tests the cohesive energies of 22 transition metals missed by 0.4 eV per atom on average, and a compound carries its elements' errors in proportion.", "The states at the Fermi level are averaged over about 0.1 eV.", "A label such as Pd1 counts that element's sites, in the structure's order.", "The formation energy is relative to ω-Ti (lower in r²SCAN than its usual form), fcc Pd (ferromagnetic in r²SCAN, unlike the real metal; the moments lower that metal by about 10 meV per Pd atom) and fcc Cu.", "Our list of phases has no other structure of this formula, so none was compared."], "structure": {"cell": {"a": 3.858, "c": 15.376}, "sites": [["Ti", "1a", 0, 0, 0], ["Pd", "1c", 0.5, 0.5, 0], ["Pd", "1d", 0.5, 0.5, 0.5], ["Pd", "2h", 0.5, 0.5, 0.2513], ["Pd", "4i", 0, 0.5, 0.1254], ["Pd", "4i", 0, 0.5, 0.3765], ["Cu", "1b", 0, 0, 0.5], ["Cu", "2g", 0, 0, 0.253]], "relaxed_in": "r²SCAN", "before_relaxation": {"source": "a calculated one from the Alexandria database", "space_group": "P4/mmm", "cell": {"a": 3.903, "c": 15.572}, "sites": [["Ti", "1a", 0, 0, 0], ["Pd", "1c", 0.5, 0.5, 0], ["Pd", "1d", 0.5, 0.5, 0.5], ["Pd", "2h", 0.5, 0.5, 0.2509], ["Pd", "4i", 0, 0.5, 0.1248], ["Pd", "4i", 0, 0.5, 0.3762], ["Cu", "1b", 0, 0, 0.5], ["Cu", "2g", 0, 0, 0.2527]]}}, "values": {"formation_energy_eV_per_atom": -0.217, "energy_above_hull_meV_per_atom": 30, "cohesive_energy_eV_per_atom": 4.32, "band_gap_eV": 0.0, "states_at_fermi_level_per_eV_per_atom": 0.96, "unenhanced_sommerfeld_coefficient_mJ_per_K2_per_mol_of_atoms": 2.27, "density_g_per_cm3": 10.99, "volume_Å3_per_atom": 14.31, "magnetic_order": "none", "dimensions_of_bonding": 3, "is_polar": false, "nearest_neighbours_Å": {"Pd–Cu": 2.71, "Pd–Pd": 2.71, "Ti–Pd": 2.73}, "neighbours": {"Ti": "12 Pd at 2.73 Å [cuboctahedron]", "Pd1": "8 Pd at 2.73 Å and 4 Ti at 2.73 Å [cuboctahedron]", "Pd2, Pd3 and Pd5": "8 Pd at 2.71 to 2.73 Å and 4 Cu at 2.71 to 2.73 Å [cuboctahedron]", "Pd4": "2 Ti at 2.73 Å, 8 Pd at 2.73 Å and 2 Cu at 2.75 Å [cuboctahedron]", "Cu1 and Cu2": "12 Pd at 2.71 to 2.75 Å [cuboctahedron]"}, "shortest_distances_of_other_pairs_Å": {"Cu–Cu": 3.8, "Ti–Ti": 3.86, "Ti–Cu": 3.89}, "lowest_mixture_of_other_formulas": [{"formula": "TiPd8", "space_group": "I4/mmm", "share_of_atoms": 0.562, "formation_energy_eV_per_atom": -0.357, "structure_is_by_analogy": true}, {"formula": "PdCu", "space_group": "Pm-3m", "share_of_atoms": 0.375, "formation_energy_eV_per_atom": -0.124, "structure_is_from": "the Materials Project"}, {"formula": "Pd", "share_of_atoms": 0.062}], "energy_above_that_mixture_meV_per_atom": 30}, "notes_on_the_results": {"notes": ["No lower state came from starting with parallel or opposed spins. The first, coarse run had moments, which died in the relaxation."]}, "run_times": {"relaxation_and_ground_state": ["The learned potential PET-MAD, first guess at the structure, which DFT may not use (16 atoms): 8 s on 4 vCPUs (AMD EPYC).", "r²SCAN single point, 3 runs (16 atoms): from 23 s (196 k-points, light settings) to 44 s (36 k-points, spin-polarised) on 4 vCPUs (Intel Xeon), summing to 92 s.", "r²SCAN single point, 18 runs: from 7 s (16 atoms, 243 k-points, spin-polarised, light settings) to 86 s (16 atoms, 864 k-points) on 16 vCPUs, summing to 7.7 min.", "r²SCAN relaxation, 2 runs (16 atoms, 196 k-points, spin-polarised, 4 steps): 16 to 29 s each on 16 vCPUs.", "r²SCAN single point with band energies (16 atoms, 196 k-points, bands at 111 k-points): 43 s on 16 vCPUs (Intel Xeon).", "Together these used 2.6 vCPU-hours."]}}